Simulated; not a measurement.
{"subject": "Diffusion of one Cu adatom on two layers of pseudomorphic Pd on Mo(110)", "series": ["Adatoms on two layers of pseudomorphic Pd on Mo(110), in which the adatom changes", "Cu adatoms on Mo(110), with a pseudomorphic cap beneath them, in which the cap changes"], "substrate": "The cell has Mo₄₈Pd₃₂ and one adatom, in 10.89 × 10.89 Å at 109°, and is 24.4 Å high. It was cut from the bcc crystal (a = 3.143 Å in r²SCAN+rVV10), with close-packed rows along x, and its lowest 32 atoms are held. The added element's arrangement is a chosen model, begun on the sites that continue the metal's own stacking, and wasn't compared with others, such as mixed, clustered or misfitted ones. The clean slab was relaxed in each semilocal method, also from one random shake, after which it distorted by up to 0.47 Å in r²SCAN+rVV10 (which lowers the cell by 0.94 eV). Each method keeps its own lowest structure, and the others' began from r²SCAN+rVV10's. The lowest site's slab was also relaxed without its adatom. That found nothing lower in r²SCAN+rVV10, PBEsol and RPBE, though in r²SCAN+rVV10, PBEsol and RPBE the whole top layer has moved with the adatom on it, which may depend on the cell's size. No other reconstruction was tried, whatever the real face does.", "method": {"r²SCAN+rVV10": "Plane-wave PAW in the DFT code, with a cutoff of 450 eV (the middle of a smooth one), 3 × 3 k-points centred on Γ, Gaussian smearing of 0.15 eV extrapolated to zero, and a dipole correction. Sites and saddles were run without spin, unless a test of each found a lower magnetic state. Each site and saddle is converged to 0.03 eV/Å on DFT's own forces, and each saddle's DFT curvature along its path is negative or nearly zero, unless a doubt says otherwise. Forces had an SCF tolerance of 1e-6 eV an atom, which is looser than the default. Each energy had the default, and the program's search for lower electronic states.", "PBEsol": "Converged in the same way at its own lattice constant (-0.4%), with a cutoff of 420 eV. Its points began at r²SCAN+rVV10's, and it had no search of its own for other sites or paths.", "RPBE": "Converged in the same way at its own lattice constant (+1.0%), with a cutoff of 420 eV. r²SCAN+rVV10's points didn't give its barriers, so it had a search of its own, from those paths.", "search": "The learned potential PET-MAD-S v1.6.0, corrected to this case's 39 r²SCAN+rVV10 points, proposed the structures. From 9 unlike places it found 2 sites and traced 11 paths between sites, and 6 exchanges with one surface atom, of which DFT followed the lowest if it came within about 0.6 eV of the hops. Every energy here is DFT's, but which sites a saddle joins, and the stability of each point in other directions, rest on that corrected potential.", "left_out": "The energies have no zero-point or thermal part, and no spin–orbit coupling. The cell is neutral, and the surface has no defects but those named."}, "known_errors": ["No measurement on a strained, capped, alloyed or partly covered metal was compared. Against 87 measured barriers on flat faces, mostly of metals, r²SCAN+rVV10's median error is 26% (0.08 eV), more often too high than too low, which misses our mark of 20%. Between cases that share an adatom or a substrate and differ by over 0.1 eV, it has the right order in 169 of 186 pairs, with a mean error of 47% of the mean difference. The measurements have errors too, and those of different laboratories sometimes differ severalfold. On the 67 that all three have, the median errors are 25% in r²SCAN+rVV10, 26% in PBEsol and 19% in RPBE.", "Against 26 measured adsorption energies of metal atoms, nearly all on metals, r²SCAN+rVV10's median error is 26% (0.53 eV; always guessing the measured median gives 15%), and it binds too strongly in 21. That misses our mark of 10%.", "A harder search from other starts, begun on another potential, was made for 24 random cases of this sort. It changed none of 31 barriers by over 0.03 eV, and 2 more had a value in only one of the searches. Rearranged structures are only met by chance, and it met one over 0.1 eV below the usual search's lowest in 1 of those cases. In one its lowest site was 1.6 eV (20%) higher.", "In 15 random cases on flat metals, two more layers with a finer k-mesh and more vacuum changed barriers by a mean of 0.01 eV (2% of their mean size) and at most 0.03 eV, and adsorption energies by a mean of 0.04 eV (1% or less of their mean size) and at most 0.14 eV. In 1 case the larger cell gave no barrier. In one more the two cells' lowest sites were unlike structures, 2.8 eV apart.", "In 11 random cases on flat metals, a wider cell changed barriers by a mean of 0.01 eV (3% of their mean size) and at most 0.07 eV, and adsorption energies by a mean of 0.04 eV (1% of their mean size) and at most 0.11 eV. In one more the two cells' lowest sites were unlike structures, 1.1 eV apart."], "meanings": "An adsorption energy is from the clean slab and the free atom, and is negative where the atom binds. A barrier for hopping is the highest saddle on the lowest route that was found from the adatom's lowest site to a copy of it, less that site's energy. A structure counts as rearranged, and not as a site, if an atom of the slab has left its place, or if the adatom lies over 2 Å below where it would touch the slab from above (by covalent radii). In an exchange the adatom takes a surface atom's place, and that atom becomes the adatom. Its barrier also counts from the lowest site.", "doubts": ["Some of these results are doubtful; see the notes after them."], "energies_eV": {"barrier for hopping, in the easiest direction": {"r²SCAN+rVV10": 0.488, "PBEsol": 0.54, "RPBE": 0.417}, "barrier for exchange with a surface atom": {"r²SCAN+rVV10": 0.815, "PBEsol": 0.935, "RPBE": 0.982}, "adsorption energy": {"r²SCAN+rVV10": -3.579, "PBEsol": -3.592, "RPBE": -2.647}}, "agreement_between_methods": ["The barrier for hopping spans 0.123 eV among these 3 methods, or 26% of their mean size.", "The adsorption energy spans 0.945 eV among these 3 methods, or 29% of their mean size.", "Of the easiest hop and exchange, the easiest hop is lower in r²SCAN+rVV10, PBEsol and RPBE.", "They agree on the sign of each energy that more than one of them gives."], "rates_per_second": {"about": "At 25, 100, 250 and 400 °C, for crossing one copy of that saddle from the site that its barrier counts from, by transition-state theory with no tunnelling or recrossing. Every method takes r²SCAN+rVV10's prefactors, which treat the adatom alone, on a held slab, as a quantum harmonic oscillator. The prefactors haven't been checked against measurements, and an error of 0.1 eV in a barrier changes a rate 49-fold at 25 °C and 5.6-fold at 400 °C.", "hopping, in the easiest direction": {"prefactor": "3.7e12, 3.7e12, 3.7e12, 3.7e12 (from vibrations of 3.8, 4.7 and 5.0 THz at the site, and 4.2 and 5.8 THz across the saddle)", "r²SCAN+rVV10": "2.1e4, 9.5e5, 7.3e7, 8.2e8", "PBEsol": "2.8e3, 1.9e5, 2.3e7, 3.3e8", "RPBE": "3.3e5, 8.6e6, 3.5e8, 2.8e9", "fastest_over_slowest": "1.2e2, 46, 15, 8.3"}, "exchange with a surface atom": {"prefactor": "3.7e12, 3.7e12, 3.7e12, 3.7e12 (assumed to be that for hopping in the easiest direction, so these rates may be tenfold off or more)", "r²SCAN+rVV10": "6.2e-2, 3.6e1, 5.2e4, 2.9e6", "PBEsol": "5.8e-4, 8.7e-1, 3.6e3, 3.7e5", "RPBE": "9.3e-5, 2.0e-1, 1.3e3, 1.6e5", "fastest_over_slowest": "6.7e2, 1.8e2, 41, 18"}}, "routes_in_r²SCAN+rVV10": {"barrier for hopping, in the easiest direction": "Routes of this height span the whole plane. On the corrected potential one of them has 2 moves, of 0.7 and 2.2 Å, and advances by (-2.7, 0.0) Å.", "barrier for exchange with a surface atom": "On the corrected potential the Pd atom that is pushed out ends 2.9 Å from where the adatom was, along [001]."}, "sites_and_saddles_in_r²SCAN+rVV10": {"lowest site": {"nearest_neighbours_A": "1 Pd at 2.44, 1 Pd at 2.45, 2 Pd at 2.52", "height_over_the_clean_slab's_outermost_atom_A": 1.52, "most_displaced_atom_of_the_slab": "Pd, by 0.93 Å, with its neighbours 1 Cu at 2.45, 1 Pd at 2.66, 1 Pd at 2.68, 1 Pd at 2.71, 1 Pd at 2.80, 3 Pd at 2.82, 1 Pd at 2.88 Å", "adatom's_Bader_charge_e": 0.25, "adatom's_Hirshfeld_moment_muB": 0.0, "change_in_the_work_function_eV": -0.25, "atoms_around_the_adatom_A": "Cu 0.00 0.00 0.00; Pd -1.25 -1.41 -1.56; Pd 1.25 1.53 -1.44; Pd -1.56 1.40 -1.40; Pd 1.54 -1.27 -1.54; Pd -0.19 0.26 -3.59; Pd -0.06 -3.86 -1.49"}, "saddle of the hop": {"energy_over_the_lowest_site_eV": 0.488, "nearest_neighbours_A": "1 Pd at 2.38, 1 Pd at 2.39", "height_over_the_clean_slab's_outermost_atom_A": 1.78, "most_displaced_atom_of_the_slab": "Pd, by 0.71 Å", "adatom's_Bader_charge_e": 0.25, "adatom's_Hirshfeld_moment_muB": 0.0, "change_in_the_work_function_eV": -0.4, "adatom's_rough_share_of_the_motion_along_the_path": 0.93, "atoms_around_the_adatom_A": "Cu 0.00 0.00 0.00; Pd -1.43 0.12 -1.90; Pd 1.55 -0.16 -1.81; Pd 0.52 2.36 -1.68; Pd -0.32 -2.38 -1.71; Pd -2.20 2.71 -1.79; Pd 2.41 -2.72 -1.74; Pd 0.28 -1.12 -4.00"}, "saddle of the exchange": {"energy_over_the_lowest_site_eV": 0.815, "nearest_neighbours_A": "1 Pd at 2.28, 1 Pd at 2.33, 1 Pd at 2.38, 1 Pd at 2.41, 1 Pd at 2.49", "height_over_the_clean_slab's_outermost_atom_A": 0.13, "most_displaced_atom_of_the_slab": "Pd, by 1.25 Å, with its neighbours 1 Cu at 2.28, 1 Pd at 2.47, 1 Pd at 2.54, 1 Pd at 2.59 Å", "adatom's_Bader_charge_e": 0.19, "adatom's_Hirshfeld_moment_muB": 0.0, "change_in_the_work_function_eV": -0.03, "adatom's_rough_share_of_the_motion_along_the_path": 0.15, "atoms_around_the_adatom_A": "Cu 0.00 0.00 0.00; Pd -1.30 -1.84 0.39; Pd -1.30 1.94 -0.01; Pd 1.76 1.61 -0.06; Pd 2.05 -1.28 -0.09; Pd 0.84 -0.18 -2.34; Pd -1.92 -0.14 -2.11; Pd 0.01 2.39 -2.30; Pd 0.44 -3.61 -0.11; Pd -1.01 -2.72 -2.27; Pd -3.82 1.16 -0.15; Pd -3.71 -1.51 -0.06; Pd 1.75 -2.76 -2.35; Pd 0.56 4.02 -0.08"}, "end of the exchange": {"nearest_neighbours_A": "1 Pd at 2.42, 1 Pd at 2.50, 1 Pd at 2.61, 1 Pd at 2.62, 1 Pd at 2.76, 1 Pd at 2.77, 1 Pd at 2.79, 1 Pd at 2.82, 1 Pd at 2.83", "height_over_the_clean_slab's_outermost_atom_A": -0.13, "most_displaced_atom_of_the_slab": "Pd, by 2.10 Å, with its neighbours 1 Cu at 2.42, 1 Pd at 2.60, 1 Pd at 2.64, 1 Pd at 2.65 Å", "place": "in the place of the atom that it pushed out", "adatom's_Bader_charge_e": 0.22, "adatom's_Hirshfeld_moment_muB": 0.0, "change_in_the_work_function_eV": -0.28, "atoms_around_the_adatom_A": "Cu 0.00 0.00 0.00; Pd -0.95 -1.40 1.74; Pd 1.08 0.85 -2.09; Pd -1.07 2.37 0.16; Pd 2.60 -0.28 0.13; Pd -0.84 -1.73 -1.98; Pd -1.67 0.86 -2.04; Pd -2.76 -0.35 0.12; Pd 1.65 2.28 0.14; Pd 0.69 -2.74 0.16; Pd 1.90 -1.75 -2.06; Pd -2.12 -3.08 0.13; Pd 0.10 3.38 -2.07; Mo -0.30 -0.20 -4.15"}, "other site 1": {"energy_over_the_lowest_site_eV": 0.007, "place": "a long bridge (the lattice's own site)", "nearest_neighbours_A": "2 Pd at 2.44, 2 Pd at 2.55", "height_over_the_clean_slab's_outermost_atom_A": 1.52, "most_displaced_atom_of_the_slab": "Pd, by 0.32 Å", "adatom's_Bader_charge_e": 0.25, "adatom's_Hirshfeld_moment_muB": 0.0, "change_in_the_work_function_eV": -0.25, "atoms_around_the_adatom_A": "Cu 0.00 0.00 0.00; Pd 1.10 1.54 -1.54; Pd -1.09 -1.55 -1.54; Pd 1.70 -1.20 -1.47; Pd -1.67 1.18 -1.52; Pd 0.22 -0.16 -3.64"}}, "in_the_other_searches": {"RPBE": {"lowest site": {"nearest_neighbours_A": "2 Pd at 2.53, 2 Pd at 2.58", "size_of_the_adatom's_moment_muB": 0.0}, "saddle of the easiest hop": {"nearest_neighbours_A": "1 Pd at 2.45, 1 Pd at 2.46", "size_of_the_adatom's_moment_muB": 0.0}}}, "clean_surface": {"work_function_eV": {"r²SCAN+rVV10": 5.3, "PBEsol": 5.35, "RPBE": 5.06}, "top_layer's_d_band_centre_from_the_Fermi_level_eV": {"r²SCAN+rVV10": {"Pd": -1.67}}}, "free_atom": {"moment_muB": {"r²SCAN+rVV10": 1.0, "PBEsol": 1.0, "RPBE": 1.0}}, "notes_on_the_results": {"doubts": ["At the lowest site one of the slab's atoms has moved by 0.9 Å, so the adatom is partly embedded or the surface has buckled under it.", "At the lowest site an atom far from the adatom has moved by 0.9 Å, so its energy probably depends on the cell's size.", "At the saddle of the hop an atom far from the adatom has moved by 0.7 Å, so its energy probably depends on the cell's size."]}, "run_times": ["r²SCAN+rVV10 relaxation of a bulk metal in the DFT code (1 atoms): 9 s on 8 vCPUs (AMD EPYC).", "r²SCAN+rVV10 relaxation of a clean slab (80 atoms): 686 s on 16 vCPUs (AMD EPYC).", "search for sites and paths on the learned potential PET-MAD-S v1.6.0 (81 atoms): 1,046 s on 8 vCPUs (AMD EPYC).", "r²SCAN+rVV10 single points that steer the search in the DFT code, 7 runs (81 atoms): 186 to 942 s each on 16 vCPUs (AMD EPYC, Intel Xeon, Intel Xeon 6975P-C).", "search for sites and paths on the learned potential PET-MAD-S v1.6.0, corrected to the DFT points so far, 22 runs (81 atoms): 389 to 1,270 s each on 8 vCPUs (AMD EPYC, Intel Xeon).", "r²SCAN+rVV10 points that settle a minimum, and its search for lower states, in the DFT code, 3 runs (81 atoms): 601 to 2,654 s each on 16 vCPUs (AMD EPYC, Intel Xeon).", "r²SCAN+rVV10 points that settle a saddle, and its search for lower states, in the DFT code, 3 runs (81 atoms): 1,224 to 1,662 s each on 16 vCPUs (AMD EPYC 9755, Intel Xeon, Intel Xeon 6975P-C).", "r²SCAN+rVV10 single point of a clean slab, with the search for lower states, in the DFT code (80 atoms): 733 s on 16 vCPUs (AMD EPYC).", "r²SCAN+rVV10 states of a free atom in the DFT code (1 atoms): 31 s on 8 vCPUs (AMD EPYC).", "r²SCAN+rVV10 single points for the adatom's vibrations in the DFT code, 2 runs (81 atoms): 383 to 770 s each on 16 vCPUs (Intel Xeon, Intel Xeon Platinum 8488C).", "PBEsol relaxation of a bulk metal in the DFT code (1 atoms): 7 s on 8 vCPUs (AMD EPYC).", "PBEsol relaxation of a clean slab, 2 runs (80 atoms): 36 to 327 s each on 16 vCPUs (AMD EPYC).", "PBEsol single point of a clean slab, with the search for lower states, in the DFT code (80 atoms): 518 s on 16 vCPUs (AMD EPYC).", "PBEsol states of a free atom in the DFT code (1 atoms): 11 s on 8 vCPUs (AMD EPYC).", "PBEsol points that settle a minimum, and its search for lower states, in the DFT code, 2 runs (81 atoms): 393 to 583 s each on 16 vCPUs (AMD EPYC, Intel Xeon).", "PBEsol points that settle a saddle, and its search for lower states, in the DFT code, 2 runs (81 atoms): 419 to 840 s each on 16 vCPUs (AMD EPYC, Intel Xeon).", "RPBE relaxation of a bulk metal in the DFT code (1 atoms): 7 s on 8 vCPUs (AMD EPYC).", "RPBE relaxation of a clean slab, 2 runs (80 atoms): 45 to 316 s each on 16 vCPUs (AMD EPYC).", "RPBE single point of a clean slab, with the search for lower states, in the DFT code (80 atoms): 521 s on 16 vCPUs (AMD EPYC).", "RPBE states of a free atom in the DFT code (1 atoms): 11 s on 8 vCPUs (AMD EPYC).", "RPBE points that settle a minimum, and its search for lower states, in the DFT code, 4 runs (81 atoms): 405 to 1,304 s each on 16 vCPUs (AMD EPYC, AMD EPYC 9755, Intel Xeon).", "RPBE points that settle a saddle, and its search for lower states, in the DFT code, 4 runs (81 atoms): 181 to 819 s each on 16 vCPUs (AMD EPYC, Intel Xeon).", "RPBE single points that steer the search in the DFT code, 5 runs (81 atoms): 114 to 381 s each on 16 vCPUs (AMD EPYC, Intel Xeon).", "r²SCAN+rVV10 single points for the adatom's vibrations in the DFT code (81 atoms): 24 s on one H100.", "PBEsol points that settle a saddle, and its search for lower states, in the DFT code (81 atoms): 45 s on one H100.", "RPBE points that settle a saddle, and its search for lower states, in the DFT code, 5 runs (81 atoms): 38 to 47 s each on one H100.", "RPBE single points that steer the search in the DFT code, 4 runs (81 atoms): 18 to 19 s each on one H100.", "RPBE points that settle a minimum, and its search for lower states, in the DFT code, 2 runs (81 atoms): 50 to 53 s each on one H100.", "search for sites and paths on the learned potential PET-MAD-S v1.6.0, corrected to the DFT points so far (81 atoms): 563 s on 16 vCPUs (Intel Xeon).", "r²SCAN+rVV10 relaxation of a clean slab (80 atoms): 20 s on one H100.", "r²SCAN+rVV10 single point of a clean slab, with the search for lower states, in the DFT code (80 atoms): 37 s on one H100.", "PBEsol relaxation of a clean slab (80 atoms): 25 s on one H100.", "PBEsol single point of a clean slab, with the search for lower states, in the DFT code (80 atoms): 22 s on one H100.", "RPBE relaxation of a clean slab (80 atoms): 15 s on one H100.", "RPBE single point of a clean slab, with the search for lower states, in the DFT code (80 atoms): 43 s on one H100."]}